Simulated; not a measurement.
{"film": "amorphous In–Mg–Zn oxide (In:Mg:Zn = 3:1:2)", "defect": "one added H", "series": "Added H atoms in amorphous In–Mg–Zn oxide (In:Mg:Zn = 3:1:2), from site to site", "method": "Plane-wave PAW DFT in our DFT code, at the one k-point (¼, ¼, ¼) and at the film's own fixed lattice. r²SCAN found the structures, with the middle of a smooth cutoff at 330 eV in the searches and then at 540 eV. HSE06, DD-PBE0 and HISS are single points at those structures, at 510 eV. DD-PBE0 has 1/ε∞ = 0.265 of exact exchange, by the film's calculated ε∞, and HISS is a double range-separated hybrid. An even number of electrons was relaxed without spin, and then tested for a lower magnetic state in r²SCAN, but in the hybrids only at saddles with a narrow gap. \"HSE06, relaxed\" is no single point, but has each structure converged again in HSE06. At each charge DFT relaxed starting structures about the site, and for a full shell that stayed there a learned potential proposed more. The lowest form at the site was taken, which needn't be the lowest in the cell. Where hops were searched, it then settled, step by step, into any lower minimum that it reaches with its electrons kept, either over less than 0.2 eV or, if that minimum is no hop away, by a way no higher than its lowest hop. Values are for the settled form unless they say otherwise. H was searched throughout one sphere, of radius 3.5 Å about an O, so its forms lie at different places. At +1 it's a hydroxyl. At −1 it was searched as H⁻ on metal, and separately as a hydroxyl beside two electrons that metals trap within 4.2 Å of the H, and a level takes the lower of those in each method unless it says otherwise. That second search mostly began by drawing two metals together as the O between them made way, or by making room for a lone pair on any Sn, Sb or Ge. It had no learned potential, hops or settling, so how fast its form arises is unknown, and charge 0 wasn't started from it. A formation energy has the Fermi level at the conduction edge, counts O from ½O₂ and H from ½H₂ at rest, and has Kumagai and Oba's correction for a charge's images. A level (q/q′) is the Fermi level at which those charges tie. Levels are counted from the same method's conduction edge in the perfect cell, with its atoms at rest, so a negative one is in the gap and a positive one in the band. That edge is at Γ, from a 2×2×2 mesh. Electrons that spread over more than a quarter of the atoms are the band's, and give no value. Atoms' shares and charges, lengths and harmonic wavenumbers are r²SCAN's. A free energy adds the ideal gas and three modes for each atom that comes or goes, and no other change in the film's vibrations or edges. To see whether the glass itself had relaxed, each full shell's form was undone, with any missing O put back in the best of up to 25 holes. A form one hop away wasn't, and may include such a gain. It's the end of one of the lowest few hops, and others may end lower. A metal counts as bonded to O and to H within 2.65 and 2.45 Å for In, 2.65 and 2.45 Å for Mg and 2.5 and 2.25 Å for Zn. A bond to O is broken or made if it passes that by 0.15 Å on both sides. Coordinates are in Å from the O, the vacant site, the H or the middle of two H.", "film's_making": "The film is modelled by 6 cubic and periodic cells of 162 atoms, with no surface and no hydrogen of their own. They're fully oxidised (In at +3, Mg at +2, Zn at +2), so no cation dopes them, and they have no carriers. A learned potential cooled each from a melt, at 30 K/ps from 1,900 to 700 K, at no pressure. Its cations began mixed at random, and cells so small can't show whether they would separate. 1 more of this film's cells was dropped for beginning to crystallise. r²SCAN relaxed the cells to zero pressure, though a cube keeps a shear stress, mostly of 1 to 2 GPa, and aged them: it put a vacancy (neutral, and +2) or a proton at each O, or a hydride beside each metal atom, relaxed, undid that and relaxed again, and kept forms that were over 0.04 eV lower with no O–O or metal–metal bond. A wider search can still find lower ones. A sputtered or ALD film isn't made so, and its structure may differ.", "known_errors": "A random sample of defects was repeated, across some tens of amorphous oxides of In or Sn with various other cations. At the same structures, 34 r²SCAN levels differed in VASP by 0.03 eV, and 70 formation energies by 0.05 (root mean squares; 2 and 4% of the gap). From each method's conduction edge, 136 levels lay on average 0.53 eV higher in r²SCAN than in the RPA with G₀W₀'s edge, and 0.38 higher in HSE06 (20 and 14% of G₀W₀'s gap). DD-PBE0's and HISS's differed from the RPA's by 2 and 4% of it (root mean squares), though their gaps are 19 and 23% wider. None of those was a one-electron level, or that of a hydroxyl's own search. At 16 sites in ten oxides with other cations than In, Ga and Zn, about 50% more starts were added to r²SCAN's search for a hydroxyl at −1. Fourteen kept their energy within 0.05 eV. One came out 0.09 eV higher, and one 0.74 lower, which lowers its level by about a third of r²SCAN's gap. The following tests are of the same methods in amorphous In–Ga–Zn oxides. At 34 sites r²SCAN's search was repeated with twice the effort and another seed. Of their 60 forms, 49 kept their energy within 0.05 eV. Seven came out lower, by up to 0.4 eV (about 30% of r²SCAN's gap), and four higher, by up to 0.75. Forms in five compositions were relaxed again in cells eight times as large, in r²SCAN at the lower cutoff and with no new search. Some bare vacancies then gave their electrons to the band, and fell by 0.4 to 1.5 eV (30% of r²SCAN's gap or more), so the small cell can hold forms that a film wouldn't. They were all three neutral ones whose filled level lay within 0.3 eV of the conduction edge, three of 13 from there to 0.7, and seven of nine at +1 within 0.6, but none of 13 deeper forms. With electrons kept at the defect, 39 levels moved by 0.05 eV (root mean square; 4% of that gap), and 81 formation energies by 0.06, but 20 others, in which more than five atoms move over 0.5 Å, by 0.18 (15%). Those tests were made before the hydroxyl was searched at −1. With about twice the starts its energy stayed within 0.05 eV at 17 of 24 sites, fell at six, by up to 0.3 eV (about 25% of r²SCAN's gap), and rose at one, by 0.4. A site then also starts from the whole cell's other minima, which lowered about one in eight, by a median of 0.3 eV and up to 1.2. Others may be missed by as much. In cells eight times as large, 20 forms with two electrons trapped beside one H were relaxed again too. Five of the nine whose filled level lay over r²SCAN's conduction edge or within 0.3 eV of it gave them to the band, but none of 11 deeper ones. With their electrons kept, their levels moved by 0.05 eV (root mean square; 3% of r²SCAN's gap). With the hydroxyl, 13 r²SCAN levels differed in VASP by 0.02 eV (2% of the gap), and 11 lay on average 0.57 eV over the RPA's, HSE06's 0.36 over, DD-PBE0's 0.04 under and HISS's 0.06 over (19, 12, 1 and 2% of G₀W₀'s gap). The correction for images puts its whole charge at the H, which by a model of two point charges lowers its level by about 0.02 eV.", "lab_check": "Nothing that this method gives for defects in this film has been checked against measurements. Against six measured amorphous oxides with Sn or Mg, HSE06's gaps were on average 31% too narrow, and HISS's and DD-PBE0's 12 and 15% off (root mean squares). What follows is of the same method in oxides of In, Ga and Zn alone. We found no measured thermodynamic level or formation energy of this defect in an amorphous film, so those and their trends with composition are unchecked. r²SCAN and HSE06 make H a shallow donor in crystalline ZnO, In₂O₃ and β-Ga₂O₃, as H or muonium is observed to be, while DD-PBE0 and HISS put its (+1/−1) level 0.3 eV under β-Ga₂O₃'s conduction edge. In dense amorphous InGaZnO₄ each method makes the lowest H⁺ stabler than the lowest H⁻ up to the conduction edge, in all eight cells, and in HSE06 no neutral atom was stable at any of 58 sites, as measured carriers and muons imply. A hydroxyl beside two trapped electrons, which was searched after that check, is stabler than the cell's lowest H⁺ at the edge in one of them in DD-PBE0 and HISS, and in none in r²SCAN or HSE06. With no bar set, H⁻'s filled level there (at the 50 or so sites where it stood out from the valence band) was on average 27% shallower in HSE06 than a measured state that grows with H but may be OH's, and 3 to 6% deeper in HISS and DD-PBE0. Five of hydrogen's harmonic wavenumbers in crystalline ZnO and In₂O₃ were 5.3% from measured ones in r²SCAN (root mean square, with the stretches' anharmonicity taken out), which just misses our bar of 5%. HSE06's gap of amorphous InGaZnO₄ is 21% under measured ones, and DD-PBE0's and HISS's are 8 to 9% over.", "cell": {"atoms": "In36 Mg12 Zn24 O90", "side_Å": 12.77, "film's_density_g/cm³": 5.93}, "site": "cell 1, site 90, an O that was chosen at random, apart from its cell's others, but its defect then led to a lower form of the cell, in which it needn't be a typical one", "cell's_gap_eV": {"r²SCAN": 1.15, "HSE06": 2.2, "DD-PBE0": 3.03, "HISS": 3.06, "HSE06, relaxed": 2.27}, "calculated_static_permittivity_in_the_correction": 13.3, "charges": [{"charge": "+1", "starting_structures": "54, of which 14 went to another place or bonding", "hydrogen_is": "a hydroxyl", "hydrogen": [{"nearest_O_Å": 0.98, "next_O_Å": 1.74, "between_those_O_Å": 2.69, "nearest_O's_metals": "Mg at 2.05 Å (4 O), Mg at 2.12 Å (5 O), In at 2.25 Å (6 O)", "Bader_charge_e": 0.6}], "from_the_chosen_site_Å": 3.27, "film's_change": {"furthest_move": "In by 0.62 Å", "move_over_0.5_Å": "1 In", "bonds_broken": "1 In–O", "bonds_made": "1 In–O and 1 Mg–O"}, "atoms_within_3.5_Å_xyz": "H 0.00 0.00 0.00; O 0.21 -0.13 0.95; O -0.86 0.17 -1.50; In -1.64 0.82 1.83; In -1.86 -1.76 -0.62; In 1.08 0.42 -2.47; Mg 0.51 -1.82 2.06; Mg 1.54 1.09 2.06; In -1.24 2.47 -1.25; O -2.85 -0.60 0.91; O 0.68 2.40 -1.92; O -0.82 -2.87 1.15; O 2.19 2.27 0.65; O -2.52 2.03 0.28; O 2.81 -0.43 -1.62; O -0.37 -2.85 -1.58; Mg 2.93 -1.53 0.06; O -0.10 2.13 2.58", "H's_wavenumbers_cm⁻¹": [3363, 953, 914], "formation_energy_eV": {"r²SCAN": -1.03, "HSE06": -0.83, "DD-PBE0": -0.47, "HISS": -0.4, "HSE06, relaxed": -0.79}, "of_which_the_images'_correction_in_r²SCAN_eV": 0.11, "to_add_for_a_free_energy_eV": {"for its H, against 0.05 bar of H₂": {"100 °C": 0.44, "250 °C": 0.57}}}, {"charge": "0", "searched_without": "any start from the hydroxyl beside trapped electrons, which with one electron may be a form too, and the lowest", "starting_structures": "2, of which 2 gave electrons to the conduction band", "no_form": "r²SCAN found none here, and the hybrids weren't tried."}, {"charge": "−1", "searched_as": "H⁻ on metal", "starting_structures": "46, of which 3 went to another place or bonding and 12 gave electrons to the conduction band", "hydrogen_is": "H on metal", "hydrogen": [{"nearest_O_Å": 2.553, "its_metals": "Zn at 1.64 Å (3 O), Mg at 1.92 Å (4 O)", "Bader_charge_e": -0.56}], "from_the_chosen_site_Å": 2.47, "film's_change": {"furthest_move": "O by 0.91 Å", "move_over_0.5_Å": "2 O", "bonds_broken": "2 Zn–O", "bonds_made": "2 Zn–O"}, "atoms_within_3.5_Å_xyz": "H 0.00 0.00 0.00; Zn -0.69 -1.42 0.44; Mg 1.65 0.55 0.83; Zn -0.62 -0.73 -2.32; O -2.19 -0.93 -0.92; O 1.68 1.76 -0.82; O 1.13 -0.42 2.49; O -1.82 -0.85 1.97; In -2.70 0.72 0.36; O 1.22 -1.36 -2.18; O -1.32 1.85 1.72; O 2.86 -0.73 -0.03; Mg -0.63 0.36 2.90; In -0.09 2.58 -1.60; O 0.32 -3.05 0.29; Mg 1.96 -2.38 -0.64; O -2.09 2.38 -0.87; O -0.55 1.09 -3.06", "H's_wavenumbers_cm⁻¹": [1623, 940, 589], "highest_filled_Kohn–Sham_level_with_over_8%_on_H,_where_near_or_over_the_valence_edge_eV": {"r²SCAN": -1.01, "HSE06": -1.95, "DD-PBE0": -2.77, "HISS": -2.75, "HSE06, relaxed": -1.99}, "formation_energy_eV": {"r²SCAN": 1.45, "HSE06": 1.32, "DD-PBE0": 0.95, "HISS": 0.95, "HSE06, relaxed": 1.29}, "of_which_the_images'_correction_in_r²SCAN_eV": 0.08, "to_add_for_a_free_energy_eV": {"for its H, against 0.05 bar of H₂": {"100 °C": 0.31}}}, {"charge": "−1", "searched_as": "a hydroxyl beside two trapped electrons", "starting_structures": "100, of which 53 gave electrons to the conduction band, 9 went to another place or bonding and 8 trapped their charge elsewhere in the film", "hydrogen_is": "a hydroxyl", "hydrogen": [{"nearest_O_Å": 1.029, "next_O_Å": 1.5, "between_those_O_Å": 2.52, "nearest_O's_metals": "Zn at 2.06 Å (4 O), In at 2.19 Å (5 O), In at 2.20 Å (6 O)", "Bader_charge_e": 0.62}], "trapped_electrons": {"of_the_highest_filled_level": "In with 4 O has 23% (and gains 0.71 e), In with 5 O has 9% (and gains 0.25 e)", "closest_of_those_metals": "In–In at 2.98 Å, against 3.52 in the perfect film"}, "from_the_chosen_site_Å": 2.73, "film's_change": {"furthest_move": "O by 1.45 Å", "move_over_0.5_Å": "2 O, 3 In and 2 Zn", "bonds_broken": "4 In–O and 2 Zn–O", "bonds_made": "3 In–O and 2 Zn–O"}, "atoms_within_3.5_Å_xyz": "H 0.00 0.00 0.00; O 0.07 -0.07 1.02; O 0.00 -0.03 -1.49; Zn 0.39 -1.91 -1.65; Zn 1.96 -0.64 1.58; In 1.77 1.11 -1.56; In -0.95 -1.97 1.48; O 0.97 2.54 0.05; In 0.03 1.92 1.95; Zn -1.88 0.22 -2.07; O -1.18 -2.57 -0.67; O 2.96 0.26 0.07; O 1.11 -2.42 1.60", "H's_wavenumbers_cm⁻¹": [2457, 1277, 1144], "trapped_electrons'_Kohn–Sham_level_eV": {"r²SCAN": 0.07, "HSE06": -0.33, "DD-PBE0": -1.04, "HISS": -0.66, "HSE06, relaxed": -0.55}, "formation_energy_eV": {"r²SCAN": 0.86, "HSE06": 0.83, "DD-PBE0": 0.53, "HISS": 0.9, "HSE06, relaxed": 0.76}, "of_which_the_images'_correction_in_r²SCAN_eV": 0.08, "relaxed_at_+1,_in_r²SCAN_at_the_lower_cutoff": {"over_the_form_given_at_+1_eV": 0.03, "film's_furthest_atom_from_its_first_place_Å": 1.14}}], "level_(+1/−1)_from_the_conduction_edge_eV": {"r²SCAN": 0.94, "HSE06": 0.83, "DD-PBE0": 0.5, "HISS": 0.65, "HSE06, relaxed": 0.78}, "that_level_with_each_form_at_−1_eV": {"searched as H⁻ on metal": {"r²SCAN": 1.24, "HSE06": 1.07, "DD-PBE0": 0.71, "HISS": 0.68, "HSE06, relaxed": 1.04}, "searched as a hydroxyl beside two trapped electrons": {"r²SCAN": 0.94, "HSE06": 0.83, "DD-PBE0": 0.5, "HISS": 0.65, "HSE06, relaxed": 0.78}}, "stable_charge_at_the_conduction_edge,_before_any_hop": {"r²SCAN": "+1", "HSE06": "+1", "DD-PBE0": "+1", "HISS": "+1", "HSE06, relaxed": "+1"}, "those_methods_agree_on_it": true, "notes": ["Adding this defect and undoing it lowered the cell by 1.12 eV in r²SCAN, so the search began again from the lower cell, in which the chosen O may have moved, and all values are counted from that.", "In the second form at −1, in r²SCAN, the highest filled level lies over the conduction edge or within 0.3 eV of it, so in a larger cell the band may take its electrons.", "In the second form at −1, the film doesn't go back once the defect is undone, but in r²SCAN stays 0.22 eV over where it began."], "note_on_the_runs": "A run of rough relaxations has up to four, with the time of all and the steps of the longest.", "run_times": ["rough r²SCAN relaxations of a search, in our DFT code, 116 runs (162 to 163 atoms): 56 to 2,148 s each on 4 vCPUs (AMD EPYC, AMD EPYC 9755, Intel Xeon).", "relaxations with a learned potential, and not DFT, 6 runs (163 atoms): 5 to 7 s each on one shared H100.", "r²SCAN relaxation and single point, in our DFT code, 7 runs (162 to 163 atoms): 197 to 317 s each on 8 vCPUs (AMD EPYC, AMD EPYC 9755, Intel Xeon, Intel Xeon 6975P-C).", "single points in HSE06, DD-PBE0, HISS, with the search for lower states, in our DFT code, 4 runs (162 to 163 atoms): 44 to 65 s each on one H100.", "HSE06 relaxation and single point, in our DFT code, 4 runs (162 to 163 atoms): 22 to 33 s each on one H100.", "r²SCAN force constants by finite differences, in our DFT code, 3 runs (163 atoms): 301 to 439 s each on 8 vCPUs (AMD EPYC, AMD EPYC 9755).", "the molecule H₂ in each method, in our DFT code (2 atoms): 104 s on one H200.", "single points in r²SCAN, HSE06, DD-PBE0, HISS, with the search for lower states, in our DFT code (162 atoms): 124 s on one H100.", "single points in HSE06, with the search for lower states, in our DFT code (162 atoms): 41 s on one H100."]}